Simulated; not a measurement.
{"material": "amorphous Zr₀.₈Ti₀.₂O₁.₂₂N₀.₅₂ on GaN", "family": "amorphous insulators on GaN and silicon carbide", "design": {"channel": "GaN", "host": "Zr", "guest": "Ti", "share": 0.2, "nitrogen": 0.3}, "what": "one periodic stack of amorphous Zr₀.₈Ti₀.₂O₁.₂₂N₀.₅₂ and GaN(0001), with two interfaces", "formula": "Ga120Ti8Zr32H18N144O53", "method": "Quenched from the melt with the learned potential PET-MAD, and partly relaxed in r²SCAN with the channel's inner planes held. The barriers use this stack's line-up, HSE06 edges for the channel, and dielectric-dependent PBE0 edges for the vibrating glass. The channel is two mirrored halves, whose backs are capped with hydrogen and face each other across a gap.", "check_against_measurements": {"summary": "Barriers for holes were compared with 18 photoemission values from three groups, mostly of simple oxides on GaN. A change of insulator within one group's values was 0.63 eV off, against 1.03 eV for predicting no change, but among the metal oxides alone it was hardly better than predicting no change. Barriers for electrons failed the same check (1.6 eV off, no better than no change), and oxynitrides, the interface's own dipole and the other properties are unchecked.", "properties": {"barrier for holes": {"bar": "missed, with an error in a change of 0.63 eV, where 0.5 was allowed and predicting no change gives 1.03", "least_change_taken_as_resolved": "0.65 eV"}}, "failed": {"barrier for electrons": "an error in a change of 1.63 eV, against a bar of 0.50 and 1.60 for predicting no change"}}, "known_limit": "Against 12 measured cases on GaN and SiC, ten of this method's conduction edges were within about 0.8 eV, as often high as low. MgO's was about 3 eV too low, and that of an oxide of Al and Ti 1.5 eV too high. So a change in the barrier for electrons between insulators was no better than predicting none.", "caveats": ["By our own rule, a cell is partly crystallised if its cations' strongest Bragg peak is over half a perfect crystal's. Glassy ones have 0.15 to 0.4 of it, and some lie between.", "The hybrid's gaps of these glasses can miss those of real films by about 2 eV either way. Silica's is 9.9 eV against a measured 8.9 (Afanas'ev and Stesmans, 2000), and MgO's barriers on GaN are 2.3 eV for holes and 0.1 for electrons, against a measured 1.2 and 2.8 (Supardan and colleagues, 2019)."], "against_photoemission": "This very pair wasn't compared. In the check's ZrO₂ on GaN, the insulator's conduction edge over the channel's valence edge is 0.32 eV below one group's measured value, and the barrier for holes is 0.75 eV above one group's measured value. Nitrogen moves the valence edge, and this design may miss by another amount.", "quench_ps": 13.8, "partly_crystallised": false, "strongest_bragg_peak_of_the_cations": 0.196, "barriers_ev": {"electrons": 0.456, "holes": 0.17}, "r2scan_gap_at_one_k_point_ev": 2.142, "largest_force_left_ev_angstrom": 0.062, "structure_from_learned_potential": {"lattice_angstrom": [[9.567, 5.524, 0.0], [-9.567, 5.524, 0.0], [0.0, 0.0, 44.831]], "sites_fractional": [["Ga", 0.9911, 0.497, 0.6261], ["Ga", 0.1558, 0.8336, 0.6265], ["Ga", 0.9896, 0.9978, 0.6238], ["Ga", 0.1533, 0.3308, 0.6228], ["Ga", 0.3255, 0.6688, 0.6266], ["Ga", 0.3221, 0.1654, 0.6277], ["Ga", 0.4888, 0.4977, 0.6271], ["Ga", 0.6575, 0.8307, 0.625], ["Ga", 0.4899, 0.9999, 0.6254], ["Ga", 0.6548, 0.3279, 0.6279], ["Ga", 0.8223, 0.6621, 0.6271], ["Ga", 0.8236, 0.1656, 0.6249], ["N", 0.1579, 0.6663, 0.6127], ["N", 0.3204, 0.9979, 0.6116], ["N", 0.1571, 0.1634, 0.6109], ["N", 0.3262, 0.502, 0.6121], ["N", 0.4916, 0.8329, 0.6118], ["N", 0.4917, 0.3335, 0.6124], ["N", 0.6577, 0.6623, 0.6125], ["N", 0.8234, 0.9976, 0.6106], ["N", 0.6567, 0.1657, 0.611], ["N", 0.8233, 0.4971, 0.6131], ["N", 0.9881, 0.8278, 0.6118], ["N", 0.9887, 0.3332, 0.61], ["Ga", 0.1656, 0.6667, 0.5684], ["Ga", 0.3315, 0.0, 0.5682], ["Ga", 0.1665, 0.1659, 0.5676], ["Ga", 0.3335, 0.501, 0.5681], ["Ga", 0.4989, 0.8337, 0.568], ["Ga", 0.4992, 0.3332, 0.5687], ["Ga", 0.6657, 0.6657, 0.5683], ["Ga", 0.8321, 0.0, 0.5674], ["Ga", 0.6654, 0.167, 0.5679], ["Ga", 0.8316, 0.4992, 0.5687], ["Ga", 0.9986, 0.8321, 0.568], ["Ga", 0.9983, 0.3334, 0.5672], ["N", 0.0, 0.5, 0.5536], ["N", 0.1667, 0.8333, 0.5536], ["N", 0.0, 0.0, 0.5536], ["N", 0.1667, 0.3333, 0.5536], ["N", 0.3333, 0.6667, 0.5536], ["N", 0.3333, 0.1667, 0.5536], ["N", 0.5, 0.5, 0.5536], ["N", 0.6667, 0.8333, 0.5536], ["N", 0.5, 0.0, 0.5536], ["N", 0.6667, 0.3333, 0.5536], ["N", 0.8333, 0.6667, 0.5536], ["N", 0.8333, 0.1667, 0.5536], ["Ga", 0.0, 0.5, 0.51], ["Ga", 0.1667, 0.8333, 0.51], ["Ga", 0.0, 0.0, 0.51], ["Ga", 0.1667, 0.3333, 0.51], ["Ga", 0.3333, 0.6667, 0.51], ["Ga", 0.3333, 0.1667, 0.51], ["Ga", 0.5, 0.5, 0.51], ["Ga", 0.6667, 0.8333, 0.51], ["Ga", 0.5, 0.0, 0.51], ["Ga", 0.6667, 0.3333, 0.51], ["Ga", 0.8333, 0.6667, 0.51], ["Ga", 0.8333, 0.1667, 0.51], ["N", 0.1667, 0.6667, 0.4957], ["N", 0.3333, 1.0, 0.4957], ["N", 0.1667, 0.1667, 0.4957], ["N", 0.3333, 0.5, 0.4957], ["N", 0.5, 0.8333, 0.4957], ["N", 0.5, 0.3333, 0.4957], ["N", 0.6667, 0.6667, 0.4957], ["N", 0.8333, 1.0, 0.4957], ["N", 0.6667, 0.1667, 0.4957], ["N", 0.8333, 0.5, 0.4957], ["N", 0.0, 0.8333, 0.4957], ["N", 1.0, 0.3333, 0.4957], ["Ga", 0.1667, 0.6667, 0.4521], ["Ga", 0.3333, 1.0, 0.4521], ["Ga", 0.1667, 0.1667, 0.4521], ["Ga", 0.3333, 0.5, 0.4521], ["Ga", 0.5, 0.8333, 0.4521], ["Ga", 0.5, 0.3333, 0.4521], ["Ga", 0.6667, 0.6667, 0.4521], ["Ga", 0.8333, 1.0, 0.4521], ["Ga", 0.6667, 0.1667, 0.4521], ["Ga", 0.8333, 0.5, 0.4521], ["Ga", 0.0, 0.8333, 0.4521], ["Ga", 1.0, 0.3333, 0.4521], ["N", 0.0, 0.5, 0.4378], ["N", 0.1667, 0.8333, 0.4378], ["N", 0.0, 0.0, 0.4378], ["N", 0.1667, 0.3333, 0.4378], ["N", 0.3333, 0.6667, 0.4378], ["N", 0.3333, 0.1667, 0.4378], ["N", 0.5, 0.5, 0.4378], ["N", 0.6667, 0.8333, 0.4378], ["N", 0.5, 0.0, 0.4378], ["N", 0.6667, 0.3333, 0.4378], ["N", 0.8333, 0.6667, 0.4378], ["N", 0.8333, 0.1667, 0.4378], ["Ga", 0.0, 0.5, 0.3941], ["Ga", 0.1667, 0.8333, 0.3941], ["Ga", 0.0, 0.0, 0.3941], ["Ga", 0.1667, 0.3333, 0.3941], ["Ga", 0.3333, 0.6667, 0.3941], ["Ga", 0.3333, 0.1667, 0.3941], ["Ga", 0.5, 0.5, 0.3941], ["Ga", 0.6667, 0.8333, 0.3941], ["Ga", 0.5, 0.0, 0.3941], ["Ga", 0.6667, 0.3333, 0.3941], ["Ga", 0.8333, 0.6667, 0.3941], ["Ga", 0.8333, 0.1667, 0.3941], ["N", 0.1667, 0.6667, 0.3798], ["N", 0.3333, 1.0, 0.3798], ["N", 0.1667, 0.1667, 0.3798], ["N", 0.3333, 0.5, 0.3798], ["N", 0.5, 0.8333, 0.3798], ["N", 0.5, 0.3333, 0.3798], ["N", 0.6667, 0.6667, 0.3798], ["N", 0.8333, 1.0, 0.3798], ["N", 0.6667, 0.1667, 0.3798], ["N", 0.8333, 0.5, 0.3798], ["N", 0.0, 0.8333, 0.3798], ["N", 1.0, 0.3333, 0.3798], ["H", 0.3333, 1.0, 0.3571], ["H", 0.1667, 0.1667, 0.3571], ["H", 0.3333, 0.5, 0.3571], ["H", 0.5, 0.8333, 0.3571], ["H", 0.6667, 0.6667, 0.3571], ["H", 0.6667, 0.1667, 0.3571], ["H", 0.8333, 0.5, 0.3571], ["H", 0.0, 0.8333, 0.3571], ["H", 1.0, 0.3333, 0.3571], ["Ga", 0.001, 0.5025, 0.0004], ["Ga", 0.1702, 0.8352, 0.0022], ["Ga", 0.0043, 0.0027, 0.0012], ["Ga", 0.1684, 0.3332, 0.9986], ["Ga", 0.3401, 0.6716, 0.0021], ["Ga", 0.3372, 0.1686, 0.9979], ["Ga", 0.505, 0.5026, 0.9988], ["Ga", 0.6684, 0.8338, 0.0001], ["Ga", 0.5142, 0.0115, 0.0018], ["Ga", 0.6733, 0.3416, 0.9993], ["Ga", 0.8395, 0.6736, 0.9995], ["Ga", 0.8398, 0.1698, 0.0014], ["N", 0.1703, 0.6686, 0.0148], ["N", 0.3406, 0.0049, 0.0135], ["N", 0.1728, 0.17, 0.0139], ["N", 0.3372, 0.5004, 0.0137], ["N", 0.5048, 0.8403, 0.0149], ["N", 0.5029, 0.3343, 0.0131], ["N", 0.6689, 0.6674, 0.0141], ["N", 0.8352, 0.0001, 0.0144], ["N", 0.677, 0.1777, 0.0151], ["N", 0.8372, 0.5058, 0.0144], ["N", 0.0052, 0.8376, 0.0153], ["N", 0.0055, 0.3368, 0.0146], ["Ga", 0.1667, 0.6665, 0.0582], ["Ga", 0.3345, 0.0014, 0.0577], ["Ga", 0.168, 0.1675, 0.0576], ["Ga", 0.3338, 0.4992, 0.0576], ["Ga", 0.5009, 0.8343, 0.0583], ["Ga", 0.5002, 0.3333, 0.0572], ["Ga", 0.6668, 0.6663, 0.0576], ["Ga", 0.8333, 0.9996, 0.058], ["Ga", 0.6685, 0.1689, 0.0583], ["Ga", 0.8337, 0.5007, 0.0578], ["Ga", 0.0, 0.8335, 0.0584], ["Ga", 0.0012, 0.334, 0.0579], ["N", 0.0, 0.5, 0.0722], ["N", 0.1667, 0.8333, 0.0722], ["N", 0.0, 0.0, 0.0722], ["N", 0.1667, 0.3333, 0.0722], ["N", 0.3333, 0.6667, 0.0722], ["N", 0.3333, 0.1667, 0.0722], ["N", 0.5, 0.5, 0.0722], ["N", 0.6667, 0.8333, 0.0722], ["N", 0.5, 0.0, 0.0722], ["N", 0.6667, 0.3333, 0.0722], ["N", 0.8333, 0.6667, 0.0722], ["N", 0.8333, 0.1667, 0.0722], ["Ga", 0.0, 0.5, 0.1159], ["Ga", 0.1667, 0.8333, 0.1159], ["Ga", 0.0, 0.0, 0.1159], ["Ga", 0.1667, 0.3333, 0.1159], ["Ga", 0.3333, 0.6667, 0.1159], ["Ga", 0.3333, 0.1667, 0.1159], ["Ga", 0.5, 0.5, 0.1159], ["Ga", 0.6667, 0.8333, 0.1159], ["Ga", 0.5, 0.0, 0.1159], ["Ga", 0.6667, 0.3333, 0.1159], ["Ga", 0.8333, 0.6667, 0.1159], ["Ga", 0.8333, 0.1667, 0.1159], ["N", 0.1667, 0.6667, 0.1301], ["N", 0.3333, 1.0, 0.1301], ["N", 0.1667, 0.1667, 0.1301], ["N", 0.3333, 0.5, 0.1301], ["N", 0.5, 0.8333, 0.1301], ["N", 0.5, 0.3333, 0.1301], ["N", 0.6667, 0.6667, 0.1301], ["N", 0.8333, 1.0, 0.1301], ["N", 0.6667, 0.1667, 0.1301], ["N", 0.8333, 0.5, 0.1301], ["N", 0.0, 0.8333, 0.1301], ["N", 1.0, 0.3333, 0.1301], ["Ga", 0.1667, 0.6667, 0.1738], ["Ga", 0.3333, 1.0, 0.1738], ["Ga", 0.1667, 0.1667, 0.1738], ["Ga", 0.3333, 0.5, 0.1738], ["Ga", 0.5, 0.8333, 0.1738], ["Ga", 0.5, 0.3333, 0.1738], ["Ga", 0.6667, 0.6667, 0.1738], ["Ga", 0.8333, 1.0, 0.1738], ["Ga", 0.6667, 0.1667, 0.1738], ["Ga", 0.8333, 0.5, 0.1738], ["Ga", 0.0, 0.8333, 0.1738], ["Ga", 1.0, 0.3333, 0.1738], ["N", 0.0, 0.5, 0.1881], ["N", 0.1667, 0.8333, 0.1881], ["N", 0.0, 0.0, 0.1881], ["N", 0.1667, 0.3333, 0.1881], ["N", 0.3333, 0.6667, 0.1881], ["N", 0.3333, 0.1667, 0.1881], ["N", 0.5, 0.5, 0.1881], ["N", 0.6667, 0.8333, 0.1881], ["N", 0.5, 0.0, 0.1881], ["N", 0.6667, 0.3333, 0.1881], ["N", 0.8333, 0.6667, 0.1881], ["N", 0.8333, 0.1667, 0.1881], ["Ga", 0.0, 0.5, 0.2317], ["Ga", 0.1667, 0.8333, 0.2317], ["Ga", 0.0, 0.0, 0.2317], ["Ga", 0.1667, 0.3333, 0.2317], ["Ga", 0.3333, 0.6667, 0.2317], ["Ga", 0.3333, 0.1667, 0.2317], ["Ga", 0.5, 0.5, 0.2317], ["Ga", 0.6667, 0.8333, 0.2317], ["Ga", 0.5, 0.0, 0.2317], ["Ga", 0.6667, 0.3333, 0.2317], ["Ga", 0.8333, 0.6667, 0.2317], ["Ga", 0.8333, 0.1667, 0.2317], ["N", 0.1667, 0.6667, 0.246], ["N", 0.3333, 1.0, 0.246], ["N", 0.1667, 0.1667, 0.246], ["N", 0.3333, 0.5, 0.246], ["N", 0.5, 0.8333, 0.246], ["N", 0.5, 0.3333, 0.246], ["N", 0.6667, 0.6667, 0.246], ["N", 0.8333, 1.0, 0.246], ["N", 0.6667, 0.1667, 0.246], ["N", 0.8333, 0.5, 0.246], ["N", 0.0, 0.8333, 0.246], ["N", 1.0, 0.3333, 0.246], ["H", 0.3333, 1.0, 0.2688], ["H", 0.1667, 0.1667, 0.2688], ["H", 0.3333, 0.5, 0.2688], ["H", 0.5, 0.8333, 0.2688], ["H", 0.6667, 0.6667, 0.2688], ["H", 0.6667, 0.1667, 0.2688], ["H", 0.8333, 0.5, 0.2688], ["H", 0.0, 0.8333, 0.2688], ["H", 1.0, 0.3333, 0.2688], ["Zr", 0.6391, 0.4866, 0.6976], ["Zr", 0.934, 0.3888, 0.8073], ["Zr", 0.6642, 0.016, 0.8082], ["O", 0.9879, 0.4984, 0.6686], ["Zr", 0.7282, 0.5458, 0.9297], ["O", 0.0504, 0.5171, 0.7251], ["Zr", 0.2438, 0.0727, 0.8153], ["Zr", 0.176, 0.5127, 0.9398], ["Zr", 0.032, 0.8909, 0.755], ["O", 0.5822, 0.5651, 0.7889], ["O", 0.0838, 0.904, 0.8354], ["O", 0.0372, 0.3519, 0.7695], ["O", 0.6467, 0.821, 0.6664], ["O", 0.2909, 0.384, 0.7646], ["O", 0.5744, 0.4102, 0.8389], ["O", 0.1041, 0.5036, 0.8964], ["Zr", 0.833, 0.3234, 0.692], ["O", 0.1611, 0.2486, 0.8996], ["O", 0.4437, 0.317, 0.7235], ["O", 0.5464, 0.0566, 0.9605], ["O", 0.7171, 0.6759, 0.847], ["O", 0.6164, 0.6367, 0.7216], ["O", 0.9532, 0.9634, 0.6649], ["N", 0.9095, 0.9126, 0.7216], ["Zr", 0.6256, 0.7473, 0.7623], ["N", 0.742, 0.4264, 0.7268], ["Zr", 0.9487, 0.5456, 0.881], ["N", 0.9028, 0.71, 0.7816], ["Zr", 0.3863, 0.4188, 0.8044], ["O", 0.3899, 0.8247, 0.9131], ["N", 0.4004, 0.5309, 0.8514], ["O", 0.2987, 0.555, 0.7994], ["O", 0.5088, 0.4852, 0.9564], ["Zr", 0.1521, 0.6742, 0.6928], ["Zr", 0.9164, 0.5579, 0.7514], ["O", 0.6731, 0.8948, 0.9003], ["Zr", 0.5707, 0.2455, 0.8641], ["N", 0.5601, 0.1025, 0.8991], ["Zr", 0.5844, 0.2686, 0.7599], ["N", 0.39, 0.0963, 0.8473], ["O", 0.1821, 0.851, 0.9604], ["Ti", 0.6791, 0.0421, 0.8761], ["N", 0.7463, 0.9683, 0.7679], ["Ti", 0.9535, 0.8245, 0.6895], ["N", 0.8182, 0.1638, 0.6666], ["N", 0.5302, 0.9116, 0.8515], ["O", 0.0298, 0.343, 0.847], ["Ti", 0.468, 0.1519, 0.6858], ["O", 0.4895, 0.3617, 0.8956], ["O", 0.1364, 0.2154, 0.7249], ["Ti", 0.285, 0.2185, 0.7493], ["Ti", 0.5543, 0.5284, 0.8692], ["Ti", 0.6463, 0.0371, 0.7409], ["N", 0.6375, 0.6474, 0.9035], ["Zr", 0.9841, 0.1424, 0.9309], ["O", 0.0716, 0.5798, 0.7845], ["Zr", 0.953, 0.1463, 0.7574], ["O", 0.0096, 0.7349, 0.7218], ["O", 0.2923, 0.5101, 0.7124], ["N", 0.1628, 0.3249, 0.9552], ["O", 0.3432, 0.6652, 0.9606], ["N", 0.8212, 0.1694, 0.7255], ["Ti", 0.3424, 0.9547, 0.7488], ["N", 0.6479, 0.3218, 0.6714], ["Zr", 0.2208, 0.5262, 0.7545], ["Zr", 0.4769, 0.6841, 0.6987], ["O", 0.0141, 0.5036, 0.9594], ["O", 0.2326, 0.026, 0.7334], ["Zr", 0.2054, 0.4101, 0.8738], ["O", 0.8436, 0.1674, 0.9599], ["Zr", 0.4006, 0.7062, 0.8313], ["O", 0.9585, 0.9663, 0.9067], ["O", 0.0909, 0.0778, 0.7773], ["N", 0.7696, 0.4008, 0.7869], ["Zr", 0.3503, 0.9167, 0.8703], ["O", 0.6927, 0.3615, 0.9573], ["N", 0.8881, 0.1695, 0.8043], ["O", 0.2818, 0.7914, 0.7278], ["O", 0.5599, 0.7969, 0.8026], ["O", 0.6339, 0.8116, 0.9602], ["N", 0.2357, 0.7341, 0.8454], ["O", 0.3431, 0.1677, 0.9548], ["O", 0.7093, 0.1912, 0.8455], ["Zr", 0.5179, 0.7328, 0.9261], ["N", 0.9163, 0.5491, 0.8367], ["Zr", 0.3623, 0.9668, 0.9368], ["O", 0.6099, 0.8887, 0.7154], ["Zr", 0.0202, 0.8472, 0.9326], ["O", 0.847, 0.1791, 0.9046], ["N", 0.9121, 0.6925, 0.8994], ["Zr", 0.7154, 0.2146, 0.9326], ["O", 0.3423, 0.5168, 0.9118], ["O", 0.8057, 0.6583, 0.6721], ["N", 0.857, 0.6923, 0.958], ["O", 0.3211, 0.6893, 0.6688], ["O", 0.1372, 0.3266, 0.663], ["Ti", 0.989, 0.1625, 0.8344], ["Zr", 0.7548, 0.5621, 0.8118], ["O", 0.1131, 0.8114, 0.6688], ["Zr", 0.0957, 0.7452, 0.8148], ["N", 0.5644, 0.0754, 0.7788], ["Zr", 0.8017, 0.8235, 0.8807], ["O", 0.7682, 0.3986, 0.9004], ["O", 0.8385, 0.01, 0.8539], ["N", 0.3268, 0.1856, 0.6696], ["N", 0.5107, 0.1046, 0.7262], ["O", 0.2277, 0.9438, 0.9045], ["N", 0.2238, 0.9066, 0.7846], ["N", 0.3987, 0.2393, 0.7843], ["O", 0.0092, 0.0076, 0.9599], ["Zr", 0.7999, 0.9961, 0.6892], ["O", 0.4666, 0.0133, 0.6655], ["Zr", 0.2689, 0.3232, 0.6892], ["Zr", 0.3504, 0.3335, 0.9317], ["O", 0.1959, 0.2392, 0.8304], ["O", 0.4735, 0.5052, 0.6708], ["O", 0.4383, 0.6937, 0.7491]]}, "structure_after_r2scan": {"lattice_angstrom": [[9.567, 5.524, 0.0], [-9.567, 5.524, 0.0], [0.0, 0.0, 44.831]], "sites_fractional": [["Ga", 0.9949, 0.4958, 0.626], ["Ga", 0.1596, 0.8315, 0.6261], ["Ga", 0.9935, 0.9955, 0.6236], ["Ga", 0.1571, 0.3284, 0.6231], ["Ga", 0.3298, 0.6666, 0.6265], ["Ga", 0.3273, 0.1636, 0.6276], ["Ga", 0.4931, 0.4959, 0.6271], ["Ga", 0.6606, 0.8289, 0.6247], ["Ga", 0.4938, 0.9981, 0.6249], ["Ga", 0.6591, 0.3263, 0.6278], ["Ga", 0.8257, 0.6606, 0.6272], ["Ga", 0.8266, 0.1634, 0.6245], ["N", 0.1621, 0.6646, 0.6125], ["N", 0.3244, 0.9962, 0.6115], ["N", 0.161, 0.1615, 0.6109], ["N", 0.3295, 0.4996, 0.6121], ["N", 0.4949, 0.8312, 0.6115], ["N", 0.496, 0.3323, 0.6122], ["N", 0.661, 0.6609, 0.6123], ["N", 0.827, 0.9956, 0.6105], ["N", 0.66, 0.1641, 0.6107], ["N", 0.8273, 0.496, 0.6129], ["N", 0.9915, 0.8259, 0.6116], ["N", 0.993, 0.3319, 0.6101], ["Ga", 0.1662, 0.6665, 0.5684], ["Ga", 0.332, 0.9999, 0.5682], ["Ga", 0.1669, 0.1658, 0.5677], ["Ga", 0.3338, 0.5006, 0.5682], ["Ga", 0.4993, 0.8334, 0.568], ["Ga", 0.4998, 0.3333, 0.5687], ["Ga", 0.6661, 0.6654, 0.5683], ["Ga", 0.8325, 0.9998, 0.5674], ["Ga", 0.6657, 0.1669, 0.5678], ["Ga", 0.832, 0.4991, 0.5688], ["Ga", 0.9989, 0.8318, 0.568], ["Ga", 0.9989, 0.3334, 0.5673], ["N", 0.0, 0.5, 0.5536], ["N", 0.1667, 0.8333, 0.5536], ["N", 0.0, 0.0, 0.5536], ["N", 0.1667, 0.3333, 0.5536], ["N", 0.3333, 0.6667, 0.5536], ["N", 0.3333, 0.1667, 0.5536], ["N", 0.5, 0.5, 0.5536], ["N", 0.6667, 0.8333, 0.5536], ["N", 0.5, 0.0, 0.5536], ["N", 0.6667, 0.3333, 0.5536], ["N", 0.8333, 0.6667, 0.5536], ["N", 0.8333, 0.1667, 0.5536], ["Ga", 0.0, 0.5, 0.51], ["Ga", 0.1667, 0.8333, 0.51], ["Ga", 0.0, 0.0, 0.51], ["Ga", 0.1667, 0.3333, 0.51], ["Ga", 0.3333, 0.6667, 0.51], ["Ga", 0.3333, 0.1667, 0.51], ["Ga", 0.5, 0.5, 0.51], ["Ga", 0.6667, 0.8333, 0.51], ["Ga", 0.5, 0.0, 0.51], ["Ga", 0.6667, 0.3333, 0.51], ["Ga", 0.8333, 0.6667, 0.51], ["Ga", 0.8333, 0.1667, 0.51], ["N", 0.1667, 0.6667, 0.4957], ["N", 0.3333, 1.0, 0.4957], ["N", 0.1667, 0.1667, 0.4957], ["N", 0.3333, 0.5, 0.4957], ["N", 0.5, 0.8333, 0.4957], ["N", 0.5, 0.3333, 0.4957], ["N", 0.6667, 0.6667, 0.4957], ["N", 0.8333, 1.0, 0.4957], ["N", 0.6667, 0.1667, 0.4957], ["N", 0.8333, 0.5, 0.4957], ["N", 0.0, 0.8333, 0.4957], ["N", 1.0, 0.3333, 0.4957], ["Ga", 0.1667, 0.6667, 0.4521], ["Ga", 0.3333, 1.0, 0.4521], ["Ga", 0.1667, 0.1667, 0.4521], ["Ga", 0.3333, 0.5, 0.4521], ["Ga", 0.5, 0.8333, 0.4521], ["Ga", 0.5, 0.3333, 0.4521], ["Ga", 0.6667, 0.6667, 0.4521], ["Ga", 0.8333, 1.0, 0.4521], ["Ga", 0.6667, 0.1667, 0.4521], ["Ga", 0.8333, 0.5, 0.4521], ["Ga", 0.0, 0.8333, 0.4521], ["Ga", 1.0, 0.3333, 0.4521], ["N", 0.0, 0.5, 0.4378], ["N", 0.1667, 0.8333, 0.4378], ["N", 0.0, 0.0, 0.4378], ["N", 0.1667, 0.3333, 0.4378], ["N", 0.3333, 0.6667, 0.4378], ["N", 0.3333, 0.1667, 0.4378], ["N", 0.5, 0.5, 0.4378], ["N", 0.6667, 0.8333, 0.4378], ["N", 0.5, 0.0, 0.4378], ["N", 0.6667, 0.3333, 0.4378], ["N", 0.8333, 0.6667, 0.4378], ["N", 0.8333, 0.1667, 0.4378], ["Ga", 0.0, 0.5, 0.3941], ["Ga", 0.1667, 0.8333, 0.3941], ["Ga", 0.0, 0.0, 0.3941], ["Ga", 0.1667, 0.3333, 0.3941], ["Ga", 0.3333, 0.6667, 0.3941], ["Ga", 0.3333, 0.1667, 0.3941], ["Ga", 0.5, 0.5, 0.3941], ["Ga", 0.6667, 0.8333, 0.3941], ["Ga", 0.5, 0.0, 0.3941], ["Ga", 0.6667, 0.3333, 0.3941], ["Ga", 0.8333, 0.6667, 0.3941], ["Ga", 0.8333, 0.1667, 0.3941], ["N", 0.1667, 0.6667, 0.3798], ["N", 0.3333, 1.0, 0.3798], ["N", 0.1667, 0.1667, 0.3798], ["N", 0.3333, 0.5, 0.3798], ["N", 0.5, 0.8333, 0.3798], ["N", 0.5, 0.3333, 0.3798], ["N", 0.6667, 0.6667, 0.3798], ["N", 0.8333, 1.0, 0.3798], ["N", 0.6667, 0.1667, 0.3798], ["N", 0.8333, 0.5, 0.3798], ["N", 0.0, 0.8333, 0.3798], ["N", 1.0, 0.3333, 0.3798], ["H", 0.3333, 1.0, 0.3571], ["H", 0.1667, 0.1667, 0.3571], ["H", 0.3333, 0.5, 0.3571], ["H", 0.5, 0.8333, 0.3571], ["H", 0.6667, 0.6667, 0.3571], ["H", 0.6667, 0.1667, 0.3571], ["H", 0.8333, 0.5, 0.3571], ["H", 0.0, 0.8333, 0.3571], ["H", 1.0, 0.3333, 0.3571], ["Ga", 0.0036, 0.5019, 0.0001], ["Ga", 0.1724, 0.8355, 0.0031], ["Ga", 0.0059, 0.0015, 0.0011], ["Ga", 0.1693, 0.3312, 0.998], ["Ga", 0.3406, 0.6738, 0.0019], ["Ga", 0.3381, 0.1693, 0.9988], ["Ga", 0.5087, 0.5037, 0.9979], ["Ga", 0.67, 0.8339, 0.9998], ["Ga", 0.5137, 0.0115, 0.0018], ["Ga", 0.6748, 0.34, 0.9989], ["Ga", 0.8421, 0.6732, 0.999], ["Ga", 0.842, 0.1687, 0.0012], ["N", 0.1709, 0.6678, 0.0153], ["N", 0.3421, 0.0059, 0.0143], ["N", 0.1728, 0.1695, 0.0143], ["N", 0.3395, 0.5026, 0.0126], ["N", 0.5064, 0.8404, 0.0149], ["N", 0.5062, 0.3364, 0.0131], ["N", 0.6719, 0.668, 0.0138], ["N", 0.8369, 0.9993, 0.0144], ["N", 0.6784, 0.1764, 0.0147], ["N", 0.839, 0.5045, 0.0141], ["N", 0.0066, 0.837, 0.0155], ["N", 0.007, 0.3361, 0.0145], ["Ga", 0.1666, 0.6661, 0.0585], ["Ga", 0.3347, 0.0017, 0.058], ["Ga", 0.1677, 0.1675, 0.0577], ["Ga", 0.3341, 0.4994, 0.057], ["Ga", 0.5011, 0.8344, 0.0583], ["Ga", 0.501, 0.334, 0.0571], ["Ga", 0.6672, 0.6663, 0.0574], ["Ga", 0.8335, 0.9995, 0.0579], ["Ga", 0.6687, 0.1689, 0.0581], ["Ga", 0.834, 0.5007, 0.0575], ["Ga", 0.9999, 0.8334, 0.0584], ["Ga", 0.0014, 0.334, 0.0577], ["N", 0.0, 0.5, 0.0722], ["N", 0.1667, 0.8333, 0.0722], ["N", 0.0, 0.0, 0.0722], ["N", 0.1667, 0.3333, 0.0722], ["N", 0.3333, 0.6667, 0.0722], ["N", 0.3333, 0.1667, 0.0722], ["N", 0.5, 0.5, 0.0722], ["N", 0.6667, 0.8333, 0.0722], ["N", 0.5, 0.0, 0.0722], ["N", 0.6667, 0.3333, 0.0722], ["N", 0.8333, 0.6667, 0.0722], ["N", 0.8333, 0.1667, 0.0722], ["Ga", 0.0, 0.5, 0.1159], ["Ga", 0.1667, 0.8333, 0.1159], ["Ga", 0.0, 0.0, 0.1159], ["Ga", 0.1667, 0.3333, 0.1159], ["Ga", 0.3333, 0.6667, 0.1159], ["Ga", 0.3333, 0.1667, 0.1159], ["Ga", 0.5, 0.5, 0.1159], ["Ga", 0.6667, 0.8333, 0.1159], ["Ga", 0.5, 0.0, 0.1159], ["Ga", 0.6667, 0.3333, 0.1159], ["Ga", 0.8333, 0.6667, 0.1159], ["Ga", 0.8333, 0.1667, 0.1159], ["N", 0.1667, 0.6667, 0.1301], ["N", 0.3333, 1.0, 0.1301], ["N", 0.1667, 0.1667, 0.1301], ["N", 0.3333, 0.5, 0.1301], ["N", 0.5, 0.8333, 0.1301], ["N", 0.5, 0.3333, 0.1301], ["N", 0.6667, 0.6667, 0.1301], ["N", 0.8333, 1.0, 0.1301], ["N", 0.6667, 0.1667, 0.1301], ["N", 0.8333, 0.5, 0.1301], ["N", 0.0, 0.8333, 0.1301], ["N", 1.0, 0.3333, 0.1301], ["Ga", 0.1667, 0.6667, 0.1738], ["Ga", 0.3333, 1.0, 0.1738], ["Ga", 0.1667, 0.1667, 0.1738], ["Ga", 0.3333, 0.5, 0.1738], ["Ga", 0.5, 0.8333, 0.1738], ["Ga", 0.5, 0.3333, 0.1738], ["Ga", 0.6667, 0.6667, 0.1738], ["Ga", 0.8333, 1.0, 0.1738], ["Ga", 0.6667, 0.1667, 0.1738], ["Ga", 0.8333, 0.5, 0.1738], ["Ga", 0.0, 0.8333, 0.1738], ["Ga", 1.0, 0.3333, 0.1738], ["N", 0.0, 0.5, 0.1881], ["N", 0.1667, 0.8333, 0.1881], ["N", 0.0, 0.0, 0.1881], ["N", 0.1667, 0.3333, 0.1881], ["N", 0.3333, 0.6667, 0.1881], ["N", 0.3333, 0.1667, 0.1881], ["N", 0.5, 0.5, 0.1881], ["N", 0.6667, 0.8333, 0.1881], ["N", 0.5, 0.0, 0.1881], ["N", 0.6667, 0.3333, 0.1881], ["N", 0.8333, 0.6667, 0.1881], ["N", 0.8333, 0.1667, 0.1881], ["Ga", 0.0, 0.5, 0.2317], ["Ga", 0.1667, 0.8333, 0.2317], ["Ga", 0.0, 0.0, 0.2317], ["Ga", 0.1667, 0.3333, 0.2317], ["Ga", 0.3333, 0.6667, 0.2317], ["Ga", 0.3333, 0.1667, 0.2317], ["Ga", 0.5, 0.5, 0.2317], ["Ga", 0.6667, 0.8333, 0.2317], ["Ga", 0.5, 0.0, 0.2317], ["Ga", 0.6667, 0.3333, 0.2317], ["Ga", 0.8333, 0.6667, 0.2317], ["Ga", 0.8333, 0.1667, 0.2317], ["N", 0.1667, 0.6667, 0.246], ["N", 0.3333, 1.0, 0.246], ["N", 0.1667, 0.1667, 0.246], ["N", 0.3333, 0.5, 0.246], ["N", 0.5, 0.8333, 0.246], ["N", 0.5, 0.3333, 0.246], ["N", 0.6667, 0.6667, 0.246], ["N", 0.8333, 1.0, 0.246], ["N", 0.6667, 0.1667, 0.246], ["N", 0.8333, 0.5, 0.246], ["N", 0.0, 0.8333, 0.246], ["N", 1.0, 0.3333, 0.246], ["H", 0.3333, 1.0, 0.2688], ["H", 0.1667, 0.1667, 0.2688], ["H", 0.3333, 0.5, 0.2688], ["H", 0.5, 0.8333, 0.2688], ["H", 0.6667, 0.6667, 0.2688], ["H", 0.6667, 0.1667, 0.2688], ["H", 0.8333, 0.5, 0.2688], ["H", 0.0, 0.8333, 0.2688], ["H", 1.0, 0.3333, 0.2688], ["Zr", 0.6486, 0.4794, 0.6982], ["Zr", 0.9554, 0.3815, 0.8066], ["Zr", 0.6829, 0.0089, 0.8077], ["O", 0.9955, 0.4936, 0.6681], ["Zr", 0.7471, 0.5372, 0.9294], ["O", 0.0692, 0.5147, 0.7245], ["Zr", 0.2615, 0.0623, 0.8153], ["Zr", 0.1847, 0.5111, 0.9396], ["Zr", 0.0505, 0.8824, 0.7541], ["O", 0.6008, 0.5547, 0.7876], ["O", 0.1021, 0.8932, 0.8349], ["O", 0.053, 0.3434, 0.768], ["O", 0.6525, 0.8184, 0.6659], ["O", 0.3079, 0.3744, 0.764], ["O", 0.5923, 0.3973, 0.838], ["O", 0.1142, 0.4939, 0.8968], ["Zr", 0.8444, 0.3183, 0.6918], ["O", 0.1763, 0.2442, 0.8995], ["O", 0.4594, 0.3114, 0.7226], ["O", 0.5401, 0.0412, 0.9599], ["O", 0.7377, 0.6658, 0.8461], ["O", 0.6303, 0.6328, 0.7205], ["O", 0.9589, 0.957, 0.6644], ["N", 0.9225, 0.9038, 0.7215], ["Zr", 0.6446, 0.743, 0.7612], ["N", 0.7582, 0.4211, 0.7262], ["Zr", 0.9607, 0.5333, 0.8804], ["N", 0.9225, 0.7014, 0.7808], ["Zr", 0.4047, 0.4093, 0.8037], ["O", 0.4125, 0.789, 0.9072], ["N", 0.419, 0.5184, 0.8511], ["O", 0.3198, 0.5458, 0.7991], ["O", 0.5183, 0.4976, 0.9553], ["Zr", 0.1634, 0.6718, 0.6928], ["Zr", 0.9341, 0.5492, 0.7509], ["O", 0.6938, 0.8778, 0.8986], ["Zr", 0.5854, 0.2326, 0.8642], ["N", 0.5731, 0.0819, 0.8982], ["Zr", 0.6026, 0.2629, 0.7605], ["N", 0.4063, 0.0835, 0.8471], ["O", 0.189, 0.843, 0.9619], ["Ti", 0.6941, 0.0288, 0.8759], ["N", 0.7643, 0.9649, 0.7673], ["Ti", 0.9627, 0.8175, 0.6891], ["N", 0.8226, 0.1572, 0.6659], ["N", 0.5503, 0.902, 0.8501], ["O", 0.0498, 0.336, 0.847], ["Ti", 0.4803, 0.1486, 0.6859], ["O", 0.502, 0.3498, 0.895], ["O", 0.1518, 0.2062, 0.7243], ["Ti", 0.3014, 0.2097, 0.7487], ["Ti", 0.5734, 0.5147, 0.8679], ["Ti", 0.6659, 0.0339, 0.7405], ["N", 0.6576, 0.6325, 0.9021], ["Zr", 0.9957, 0.1357, 0.9308], ["O", 0.0927, 0.5723, 0.7838], ["Zr", 0.9722, 0.1392, 0.7567], ["O", 0.0243, 0.7281, 0.7208], ["O", 0.3068, 0.5036, 0.7121], ["N", 0.1672, 0.324, 0.9547], ["O", 0.34, 0.6913, 0.9597], ["N", 0.8396, 0.1632, 0.7243], ["Ti", 0.3622, 0.9498, 0.7487], ["N", 0.6574, 0.3165, 0.671], ["Zr", 0.2395, 0.519, 0.7548], ["Zr", 0.4885, 0.6804, 0.6986], ["O", 0.0232, 0.5012, 0.9593], ["O", 0.2513, 0.0194, 0.7326], ["Zr", 0.2232, 0.4079, 0.8742], ["O", 0.8485, 0.1601, 0.9599], ["Zr", 0.4238, 0.6976, 0.8311], ["O", 0.9823, 0.9601, 0.9059], ["O", 0.108, 0.0682, 0.776], ["N", 0.7917, 0.394, 0.786], ["Zr", 0.3694, 0.9034, 0.8698], ["O", 0.6957, 0.3504, 0.9568], ["N", 0.9094, 0.1625, 0.8041], ["O", 0.302, 0.7907, 0.7262], ["O", 0.58, 0.7896, 0.8016], ["O", 0.6391, 0.8116, 0.9599], ["N", 0.2571, 0.7236, 0.844], ["O", 0.3432, 0.1838, 0.9576], ["O", 0.7246, 0.1787, 0.8458], ["Zr", 0.5422, 0.7124, 0.9248], ["N", 0.9359, 0.5412, 0.8359], ["Zr", 0.3688, 0.892, 0.9382], ["O", 0.6262, 0.8834, 0.7157], ["Zr", 0.0368, 0.8407, 0.9329], ["O", 0.8561, 0.1652, 0.9047], ["N", 0.9299, 0.6822, 0.8998], ["Zr", 0.7189, 0.2002, 0.9323], ["O", 0.353, 0.5122, 0.9123], ["O", 0.8133, 0.6533, 0.6713], ["N", 0.8679, 0.6881, 0.9576], ["O", 0.3296, 0.6824, 0.6684], ["O", 0.145, 0.316, 0.6632], ["Ti", 0.009, 0.1549, 0.8343], ["Zr", 0.7745, 0.556, 0.8109], ["O", 0.1218, 0.8071, 0.6678], ["Zr", 0.1161, 0.7357, 0.8144], ["N", 0.581, 0.0676, 0.7783], ["Zr", 0.8252, 0.8154, 0.8796], ["O", 0.7798, 0.385, 0.9002], ["O", 0.8611, 0.9996, 0.8531], ["N", 0.34, 0.1827, 0.6693], ["N", 0.5301, 0.1021, 0.7262], ["O", 0.247, 0.9044, 0.9067], ["N", 0.2413, 0.8975, 0.7839], ["N", 0.415, 0.2283, 0.7835], ["O", 0.0142, 0.0008, 0.96], ["Zr", 0.8111, 0.9924, 0.6884], ["O", 0.4764, 0.0109, 0.6651], ["Zr", 0.2798, 0.3181, 0.6894], ["Zr", 0.3629, 0.3301, 0.9309], ["O", 0.213, 0.2262, 0.8288], ["O", 0.4842, 0.501, 0.6703], ["O", 0.4549, 0.6871, 0.7484]]}, "definitions": "The barrier for holes is the channel's valence edge less the insulator's, and that for electrons is the insulator's conduction edge less the channel's. By our own rule, the glass's valence edge passes over one filled level for every 20 anions, which in oxides usually puts it 0.2 to 0.7 eV under the highest, and with nitrogen can put it further. Its conduction edge passes over up to as many empty levels that are spread over fewer than ten atoms.", "run_times": ["r²SCAN and HSE06 on the channel's crystal (4 atoms): 11 s on 16 vCPUs (Intel Xeon).", "melt, quench and vibrations of the glass with PET-MAD, 6 runs (104 atoms): 1,680 to 4,623 s each on 4 vCPUs (AMD EPYC).", "r²SCAN relaxation of the glass in the DFT code, 6 runs (104 atoms): 252 to 1,016 s each on 16 vCPUs (Intel Xeon).", "levels of the glass in the DFT code, once with HSE06 and twice with dielectric-dependent PBE0, 6 runs (104 atoms): 358 to 567 s each on 16 vCPUs (Intel Xeon).", "melt and quench of the insulator on the channel with PET-MAD, 10 runs (285 atoms): 1,431 to 3,702 s each on 16 vCPUs (AMD EPYC).", "r²SCAN relaxation of the stack in the DFT code, 10 runs (375 atoms): 422 to 1,217 s each on 16 vCPUs (Intel Xeon)."]}